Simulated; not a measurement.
{"material": "Si₀.₅Ge₀.₅/Si₀.₆₂₅Ge₀.₃₇₅ on Si₀.₅Ge₀.₅(001)", "family": "junctions of silicon, germanium and tin", "design": {"substrate": "Si0.5Ge0.5", "face": "001", "first": "Si0.5Ge0.5", "second": "Si0.625Ge0.375"}, "junction": "Si₀.₅Ge₀.₅/Si₀.₆₂₅Ge₀.₃₇₅ on Si₀.₅Ge₀.₅(001)", "substrate": "Si0.5Ge0.5", "face": "001", "method": "VASP. Each layer is strained to the substrate's lattice and relaxed in r²SCAN+rVV10. Its band edges are HSE06's, plus the shift that spin–orbit coupling gives the valence edge in r²SCAN. A superlattice of the two, relaxed in r²SCAN, lines them up. An alloy's conduction edge is the centre of its lowest unfolded valley. Its valence edge comes from the centre of its cell's three top levels, split again by the standard three-band formula, with its parents' calculated splitting under this strain and the cell's own strength of spin–orbit coupling.", "check_against_measurements": {"summary": "Against 19 measured junctions on (001), the barrier for holes missed by 0.10 eV on average, which passed narrowly. Most were measured by only one laboratory each, 17 have pure silicon as one side, and only three differ in tin, by up to 10%. The four barriers for electrons all join silicon to alloys with at most 35% germanium, so those in germanium-rich or tin alloys are unchecked, as are junctions of germanium with its tin alloys, the (110) face and the gaps.", "properties": {"barrier for holes": {"bar": "met", "least_change_taken_as_resolved": "0.2 eV"}, "barrier for electrons": {"bar": "missed, with only four measured junctions against the six needed, though those were 0.05 eV off on average", "least_change_taken_as_resolved": "0.2 eV"}}}, "limits": "The atoms are at rest and the interfaces abrupt. Each layer is taken as coherent and uniform, whether or not it could be grown so. This method's gaps are mostly too small, by up to about 0.3 eV in cubic III–V compounds, 0.5 in cubic II–VI ones and 0.9 in ZnO, so it can close a narrow gap that is really open. Against the centre of the top levels in cells of 256 atoms, in r²SCAN without spin–orbit coupling, an alloy's valence edge was mostly within 0.04 eV, but up to 0.12 too low in alloys of very unlike anions, whose highest, partly localised level lay up to 0.18 above it. The small cell also mixes the valleys, so the conduction edge can lie 0.3 eV above the cell's lowest level, and is then uncertain by about 0.1.", "definition": "A barrier is the step in energy that a carrier meets in passing from the first layer into the second, as the mean of the superlattice's two interfaces. For electrons it is the second layer's conduction edge less the first's, and for holes the first layer's valence edge less the second's.", "barriers_eV": {"HSE06": {"electrons": -0.126, "holes": 0.051}, "HSE06 with spin–orbit coupling": {"electrons": -0.126, "holes": 0.078}}, "alignment_as_calculated": "of type II, with electrons in the second layer and holes in the first, whose edges lie 0.84 eV apart, though its smaller barrier is near enough to zero for the method's error to change the type", "first_layer": {"material": "Si0.5Ge0.5", "cell": "one special quasirandom structure of 32 atoms", "unstrained_a_by_Vegards_law_A": 5.541, "mean_strain_in_plane_percent": 0.0, "strain_along_growth_axis_percent": -0.26, "mean_tensile_stress_in_plane_GPa": 0.2, "mean_bond_lengths_A": {"Ge–Ge": 2.439, "Si–Ge": 2.396, "Si–Si": 2.359}, "band_gap_eV": {"HSE06": 1.027, "HSE06 with spin–orbit coupling": 0.968}, "HSE06_valleys_above_conduction_edge_eV": {"Δ": [0.06, 0.06, 0.0], "X": [0.2, 0.2, 0.13], "L": [0.46, 0.46, 0.46, 0.46], "Γ": [1.49]}, "splitting_of_top_two_valence_bands_from_its_parents_under_this_strain_eV": 0.0, "small_cells_own_highest_level_above_the_valence_edge_eV": 0.003, "structure_before_relaxing": {"cell_A": [[7.836, 0.0, 0.0], [0.0, 7.836, 0.0], [0.0, 0.0, 11.082]], "symbols": ["Ge", "Si", "Ge", "Ge", "Ge", "Ge", "Si", "Ge", "Si", "Si", "Si", "Ge", "Si", "Ge", "Ge", "Ge", "Ge", "Si", "Si", "Si", "Ge", "Ge", "Ge", "Si", "Si", "Si", "Ge", "Si", "Si", "Ge", "Si", "Si"], "positions_A": [[0.0, 0.0, 0.693], [1.959, 0.0, 2.078], [1.959, 1.959, 3.463], [0.0, 1.959, 4.848], [0.0, 0.0, 6.234], [1.959, 0.0, 7.619], [1.959, 1.959, 9.004], [0.0, 1.959, 10.389], [0.0, 3.918, 0.693], [1.959, 3.918, 2.078], [1.959, 5.877, 3.463], [0.0, 5.877, 4.848], [0.0, 3.918, 6.234], [1.959, 3.918, 7.619], [1.959, 5.877, 9.004], [0.0, 5.877, 10.389], [3.918, 0.0, 0.693], [5.877, 0.0, 2.078], [5.877, 1.959, 3.463], [3.918, 1.959, 4.848], [3.918, 0.0, 6.234], [5.877, 0.0, 7.619], [5.877, 1.959, 9.004], [3.918, 1.959, 10.389], [3.918, 3.918, 0.693], [5.877, 3.918, 2.078], [5.877, 5.877, 3.463], [3.918, 5.877, 4.848], [3.918, 3.918, 6.234], [5.877, 3.918, 7.619], [5.877, 5.877, 9.004], [3.918, 5.877, 10.389]]}, "structure_after_relaxing": {"cell_A": [[7.836, 0.0, 0.0], [0.0, 7.836, 0.0], [0.0, 0.0, 11.053]], "symbols": ["Ge", "Si", "Ge", "Ge", "Ge", "Ge", "Si", "Ge", "Si", "Si", "Si", "Ge", "Si", "Ge", "Ge", "Ge", "Ge", "Si", "Si", "Si", "Ge", "Ge", "Ge", "Si", "Si", "Si", "Ge", "Si", "Si", "Ge", "Si", "Si"], "positions_A": [[0.0, -0.0, 0.748], [1.976, -0.028, 2.099], [1.989, 1.974, 3.428], [-0.031, 1.99, 4.814], [-0.0, 0.0, 6.221], [1.977, 0.031, 7.628], [1.989, 1.977, 9.006], [0.031, 1.989, 10.385], [0.0, 3.918, 0.743], [1.973, 3.946, 2.046], [1.99, 5.862, 3.428], [0.031, 5.846, 4.814], [-0.0, 3.918, 6.218], [1.974, 3.888, 7.569], [1.989, 5.86, 9.006], [-0.031, 5.847, 10.385], [3.918, 0.0, 0.689], [5.86, 0.028, 2.099], [5.847, 1.974, 3.428], [3.946, 1.989, 4.813], [3.918, -0.0, 6.162], [5.859, -0.031, 7.628], [5.848, 1.976, 9.006], [3.89, 1.989, 10.383], [3.918, 3.918, 0.689], [5.863, 3.89, 2.046], [5.847, 5.862, 3.428], [3.89, 5.847, 4.813], [3.918, 3.918, 6.164], [5.862, 3.948, 7.569], [5.847, 5.859, 9.006], [3.946, 5.847, 10.383]]}}, "second_layer": {"material": "Si0.625Ge0.375", "cell": "one special quasirandom structure of 32 atoms", "unstrained_a_by_Vegards_law_A": 5.514, "mean_strain_in_plane_percent": 0.49, "strain_along_growth_axis_percent": -0.64, "mean_tensile_stress_in_plane_GPa": 1.1, "mean_bond_lengths_A": {"Ge–Ge": 2.44, "Si–Ge": 2.398, "Si–Si": 2.364}, "band_gap_eV": {"HSE06": 0.952, "HSE06 with spin–orbit coupling": 0.92}, "HSE06_valleys_above_conduction_edge_eV": {"Δ": [0.13, 0.13, 0.0], "X": [0.25, 0.22, 0.14], "L": [0.64, 0.65, 0.64, 0.64], "Γ": [1.84]}, "splitting_of_top_two_valence_bands_from_its_parents_under_this_strain_eV": 0.047, "small_cells_own_highest_level_above_the_valence_edge_eV": 0.002, "structure_before_relaxing": {"cell_A": [[7.836, 0.0, 0.0], [0.0, 7.836, 0.0], [0.0, 0.0, 10.977]], "symbols": ["Si", "Si", "Si", "Si", "Si", "Si", "Si", "Ge", "Si", "Si", "Si", "Si", "Si", "Si", "Ge", "Ge", "Ge", "Si", "Si", "Si", "Ge", "Si", "Ge", "Ge", "Ge", "Ge", "Ge", "Si", "Ge", "Ge", "Si", "Si"], "positions_A": [[0.0, 0.0, 0.686], [1.959, 0.0, 2.058], [1.959, 1.959, 3.43], [0.0, 1.959, 4.803], [0.0, 0.0, 6.175], [1.959, 0.0, 7.547], [1.959, 1.959, 8.919], [0.0, 1.959, 10.291], [0.0, 3.918, 0.686], [1.959, 3.918, 2.058], [1.959, 5.877, 3.43], [0.0, 5.877, 4.803], [0.0, 3.918, 6.175], [1.959, 3.918, 7.547], [1.959, 5.877, 8.919], [0.0, 5.877, 10.291], [3.918, 0.0, 0.686], [5.877, 0.0, 2.058], [5.877, 1.959, 3.43], [3.918, 1.959, 4.803], [3.918, 0.0, 6.175], [5.877, 0.0, 7.547], [5.877, 1.959, 8.919], [3.918, 1.959, 10.291], [3.918, 3.918, 0.686], [5.877, 3.918, 2.058], [5.877, 5.877, 3.43], [3.918, 5.877, 4.803], [3.918, 3.918, 6.175], [5.877, 3.918, 7.547], [5.877, 5.877, 8.919], [3.918, 5.877, 10.291]]}, "structure_after_relaxing": {"cell_A": [[7.836, 0.0, 0.0], [0.0, 7.836, 0.0], [0.0, 0.0, 10.958]], "symbols": ["Si", "Si", "Si", "Si", "Si", "Si", "Si", "Ge", "Si", "Si", "Si", "Si", "Si", "Si", "Ge", "Ge", "Ge", "Si", "Si", "Si", "Ge", "Si", "Ge", "Ge", "Ge", "Ge", "Ge", "Si", "Ge", "Ge", "Si", "Si"], "positions_A": [[0.008, 0.004, 0.737], [1.934, -0.007, 2.09], [1.948, 1.954, 3.423], [0.004, 1.95, 4.8], [0.008, -0.002, 6.161], [1.933, 0.024, 7.518], [1.942, 1.954, 8.856], [0.039, 1.952, 10.302], [0.029, 3.916, 0.711], [1.934, 3.925, 2.09], [1.944, 5.882, 3.43], [0.037, 5.883, 4.821], [0.028, 3.918, 6.134], [1.933, 3.894, 7.517], [1.969, 5.881, 8.877], [-0.018, 5.886, 10.308], [3.912, -0.022, 0.716], [5.903, 0.025, 2.071], [5.888, 1.934, 3.45], [3.914, 1.95, 4.747], [3.909, 0.003, 6.153], [5.902, -0.029, 7.513], [5.894, 1.933, 8.882], [3.881, 1.952, 10.243], [3.888, 3.942, 0.687], [5.903, 3.892, 2.07], [5.892, 5.903, 3.457], [3.882, 5.884, 4.768], [3.887, 3.913, 6.125], [5.903, 3.949, 7.512], [5.868, 5.903, 8.905], [3.935, 5.887, 10.251]]}}, "superlattice_before_relaxing": {"cell_A": [[7.836, 0.0, 0.0], [0.0, 7.836, 0.0], [0.0, 0.0, 33.016]], "symbols": ["Ge", "Si", "Ge", "Ge", "Ge", "Ge", "Si", "Ge", "Si", "Si", "Si", "Ge", "Si", "Ge", "Ge", "Ge", "Ge", "Si", "Si", "Si", "Ge", "Ge", "Ge", "Si", "Si", "Si", "Ge", "Si", "Si", "Ge", "Si", "Si", "Ge", "Si", "Ge", "Ge", "Si", "Si", "Si", "Ge", "Ge", "Si", "Si", "Si", "Si", "Si", "Ge", "Si", "Si", "Si", "Si", "Si", "Si", "Si", "Si", "Ge", "Si", "Si", "Si", "Si", "Si", "Si", "Ge", "Ge", "Ge", "Si", "Si", "Si", "Ge", "Si", "Ge", "Ge", "Ge", "Ge", "Ge", "Si", "Ge", "Ge", "Si", "Si", "Si", "Si", "Si", "Si", "Si", "Si", "Si", "Si", "Ge", "Si", "Si", "Si", "Ge", "Ge", "Ge", "Si"], "positions_A": [[0.0, 7.836, 0.748], [1.976, 7.808, 2.099], [1.989, 1.974, 3.428], [7.806, 1.99, 4.814], [7.836, 0.0, 6.221], [1.977, 0.031, 7.628], [1.989, 1.977, 9.006], [0.031, 1.989, 10.385], [0.0, 3.918, 0.743], [1.973, 3.946, 2.046], [1.99, 5.862, 3.428], [0.031, 5.846, 4.814], [0.0, 3.918, 6.218], [1.974, 3.888, 7.569], [1.989, 5.86, 9.006], [7.805, 5.847, 10.385], [3.918, 0.0, 0.689], [5.86, 0.028, 2.099], [5.847, 1.974, 3.428], [3.946, 1.989, 4.813], [3.918, 0.0, 6.162], [5.859, 7.806, 7.628], [5.848, 1.976, 9.006], [3.89, 1.989, 10.383], [3.918, 3.918, 0.689], [5.863, 3.89, 2.046], [5.847, 5.862, 3.428], [3.89, 5.847, 4.813], [3.918, 3.918, 6.164], [5.862, 3.948, 7.569], [5.847, 5.859, 9.006], [3.946, 5.847, 10.383], [0.0, 7.836, 11.801], [1.976, 7.808, 13.152], [1.989, 1.974, 14.48], [7.806, 1.99, 15.867], [0.0, 3.918, 11.795], [1.973, 3.946, 13.099], [1.99, 5.862, 14.481], [0.031, 5.846, 15.867], [3.918, 0.0, 11.742], [5.86, 0.028, 13.152], [5.847, 1.974, 14.481], [3.946, 1.989, 15.866], [3.918, 3.918, 11.742], [5.863, 3.89, 13.099], [5.847, 5.862, 14.48], [3.89, 5.847, 15.866], [0.008, 0.004, 17.317], [1.934, 7.829, 18.669], [1.948, 1.954, 20.002], [0.004, 1.95, 21.379], [0.008, 7.834, 22.74], [1.933, 0.024, 24.097], [1.942, 1.954, 25.435], [0.039, 1.952, 26.881], [0.029, 3.916, 17.29], [1.934, 3.925, 18.669], [1.944, 5.882, 20.009], [0.037, 5.883, 21.4], [0.028, 3.918, 22.713], [1.933, 3.894, 24.096], [1.969, 5.881, 25.456], [7.818, 5.886, 26.887], [3.912, 7.814, 17.295], [5.903, 0.025, 18.65], [5.888, 1.934, 20.029], [3.914, 1.95, 21.326], [3.909, 0.003, 22.732], [5.902, 7.807, 24.092], [5.894, 1.933, 25.461], [3.881, 1.952, 26.822], [3.888, 3.942, 17.266], [5.903, 3.892, 18.649], [5.892, 5.903, 20.036], [3.882, 5.884, 21.348], [3.887, 3.913, 22.704], [5.903, 3.949, 24.091], [5.868, 5.903, 25.484], [3.935, 5.887, 26.83], [0.008, 0.004, 28.274], [1.934, 7.829, 29.627], [1.948, 1.954, 30.96], [0.004, 1.95, 32.337], [0.029, 3.916, 28.248], [1.934, 3.925, 29.626], [1.944, 5.882, 30.966], [0.037, 5.883, 32.358], [3.912, 7.814, 28.253], [5.903, 0.025, 29.608], [5.888, 1.934, 30.987], [3.914, 1.95, 32.284], [3.888, 3.942, 28.224], [5.903, 3.892, 29.607], [5.892, 5.903, 30.994], [3.882, 5.884, 32.305]]}, "superlattice_after_relaxing": {"cell_A": [[7.836, 0.0, 0.0], [0.0, 7.836, 0.0], [0.0, 0.0, 33.016]], "symbols": ["Ge", "Si", "Ge", "Ge", "Ge", "Ge", "Si", "Ge", "Si", "Si", "Si", "Ge", "Si", "Ge", "Ge", "Ge", "Ge", "Si", "Si", "Si", "Ge", "Ge", "Ge", "Si", "Si", "Si", "Ge", "Si", "Si", "Ge", "Si", "Si", "Ge", "Si", "Ge", "Ge", "Si", "Si", "Si", "Ge", "Ge", "Si", "Si", "Si", "Si", "Si", "Ge", "Si", "Si", "Si", "Si", "Si", "Si", "Si", "Si", "Ge", "Si", "Si", "Si", "Si", "Si", "Si", "Ge", "Ge", "Ge", "Si", "Si", "Si", "Ge", "Si", "Ge", "Ge", "Ge", "Ge", "Ge", "Si", "Ge", "Ge", "Si", "Si", "Si", "Si", "Si", "Si", "Si", "Si", "Si", "Si", "Ge", "Si", "Si", "Si", "Ge", "Ge", "Ge", "Si"], "positions_A": [[0.011, 7.844, 0.715], [1.969, 7.821, 2.096], [1.986, 1.978, 3.426], [7.8, 1.991, 4.807], [7.835, -0.001, 6.215], [1.979, 0.031, 7.626], [1.992, 1.979, 9.009], [0.032, 1.994, 10.39], [0.004, 3.91, 0.691], [1.968, 3.933, 2.023], [1.986, 5.858, 3.404], [0.032, 5.845, 4.803], [-0.001, 3.919, 6.211], [1.976, 3.887, 7.563], [1.991, 5.858, 9.009], [7.803, 5.843, 10.389], [3.906, 0.005, 0.689], [5.867, 0.024, 2.075], [5.85, 1.975, 3.401], [3.951, 1.99, 4.797], [3.92, -0.001, 6.15], [5.858, 7.804, 7.627], [5.846, 1.979, 9.008], [3.891, 1.993, 10.394], [3.914, 3.913, 0.667], [5.868, 3.894, 2.015], [5.852, 5.861, 3.408], [3.89, 5.846, 4.791], [3.92, 3.919, 6.151], [5.86, 3.95, 7.564], [5.845, 5.857, 9.008], [3.948, 5.843, 10.392], [-0.003, 7.835, 11.8], [1.973, 7.803, 13.146], [1.985, 1.959, 14.479], [7.822, 1.96, 15.896], [-0.0, 3.919, 11.81], [1.971, 3.951, 13.122], [1.984, 5.876, 14.502], [0.03, 5.877, 15.907], [3.922, -0.001, 11.749], [5.864, 0.029, 13.162], [5.853, 1.967, 14.508], [3.932, 1.96, 15.867], [3.919, 3.919, 11.764], [5.866, 3.888, 13.125], [5.852, 5.87, 14.501], [3.892, 5.877, 15.878], [0.003, 0.006, 17.291], [1.934, 7.845, 18.645], [1.945, 1.951, 20.005], [0.001, 1.949, 21.376], [0.007, 7.832, 22.734], [1.932, 0.023, 24.094], [1.941, 1.953, 25.436], [0.041, 1.949, 26.892], [0.031, 3.913, 17.28], [1.934, 3.909, 18.661], [1.946, 5.885, 19.982], [0.041, 5.885, 21.386], [0.029, 3.92, 22.706], [1.932, 3.894, 24.094], [1.968, 5.883, 25.46], [7.817, 5.889, 26.898], [3.915, 7.842, 17.263], [5.902, 0.019, 18.635], [5.891, 1.932, 20.014], [3.917, 1.948, 21.319], [3.909, 0.002, 22.728], [5.902, 7.805, 24.09], [5.895, 1.931, 25.464], [3.879, 1.949, 26.828], [3.886, 3.913, 17.252], [5.903, 3.898, 18.64], [5.888, 5.905, 20.031], [3.877, 5.886, 21.338], [3.887, 3.913, 22.697], [5.904, 3.951, 24.09], [5.868, 5.905, 25.488], [3.935, 5.889, 26.835], [0.01, 0.004, 28.299], [1.938, 7.825, 29.659], [1.955, 1.968, 30.971], [0.012, 1.978, 32.337], [0.029, 3.917, 28.258], [1.937, 3.931, 29.633], [1.949, 5.869, 31.002], [0.022, 5.858, 32.372], [3.909, 7.813, 28.268], [5.899, 0.029, 29.629], [5.88, 1.94, 31.009], [3.906, 1.979, 32.32], [3.888, 3.943, 28.225], [5.9, 3.888, 29.613], [5.888, 5.897, 31.003], [3.896, 5.857, 32.344]]}, "run_times": ["r²SCAN+rVV10 relaxation of a strained layer in VASP, 2 runs (32 atoms): 747 to 937 s each on 16 vCPUs (AMD EPYC).", "r²SCAN and HSE06 levels of a strained layer in VASP, 2 runs (32 atoms): 923 to 1,279 s each on 16 vCPUs (AMD EPYC).", "r²SCAN levels of a strained layer, without and with spin–orbit coupling, in VASP, 2 runs (32 atoms): 512 to 814 s each on 16 vCPUs (AMD EPYC).", "r²SCAN relaxation of the superlattice in VASP (96 atoms): 468 s on 60 vCPUs (Intel Xeon)."]}